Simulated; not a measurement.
{"formula": "C10H7F3O3", "space_group": "P-1", "property": "band gap", "method": {"name": "HSE06, without phonons or spin–orbit coupling, but for the values that name the coupling", "program": "dft", "known_error": ""}, "notes": ["Coordinates of k are in the reciprocal axes of the conventional cell."], "structure": {"cell": {"a": 5.859, "b": 8.455, "c": 10.071, "alpha": 66.24, "beta": 78.2, "gamma": 78.21}, "sites": [["C", "2i", 0.0389, 0.2193, 0.3131], ["C", "2i", 0.0818, 0.2116, 0.8215], ["C", "2i", 0.0701, 0.2056, 0.0648], ["C", "2i", 0.1623, 0.7096, 0.9402], ["C", "2i", 0.1494, 0.7035, 0.1812], ["C", "2i", 0.1901, 0.1669, 0.9436], ["C", "2i", 0.1818, 0.1604, 0.1945], ["C", "2i", 0.2219, 0.773, 0.6859], ["C", "2i", 0.2721, 0.6638, 0.0628], ["C", "2i", 0.3695, 0.681, 0.5855], ["H", "2i", 0.0772, 0.3506, 0.2884], ["H", "2i", 0.0933, 0.1339, 0.4192], ["H", "2i", 0.1744, 0.1804, 0.7288], ["H", "2i", 0.2364, 0.6695, 0.276], ["H", "2i", 0.369, 0.1011, 0.9476], ["H", "2i", 0.4252, 0.9337, 0.675], ["H", "2i", 0.4526, 0.601, 0.0637], ["O", "2i", 0.2778, 0.9399, 0.6384], ["O", "2i", 0.2906, 0.6674, 0.8266], ["O", "2i", 0.3835, 0.0847, 0.2059], ["F", "2i", 0.3152, 0.7663, 0.449], ["F", "2i", 0.331, 0.5154, 0.6297], ["F", "2i", 0.3995, 0.3203, 0.4202]], "relaxed_in": "r²SCAN+rVV10", "starting_structure": "a measured one from the Crystallography Open Database"}, "values": {"band_gap_eV": 3.77, "gap_type": "direct", "valence_top_at": "zone-boundary point k = (0.5, 0.5, 0.5)", "conduction_bottom_at": "zone-boundary point k = (0.5, 0.5, 0.5)", "least_direct_gap_eV": 3.77, "band_gap_with_spin_orbit_eV": 3.77}, "ground_state": {"method": "r²SCAN+rVV10", "program": "dft", "energy_above_hull_meV_per_atom": 261, "band_gap_eV": 2.95, "magnetic_order": "none"}, "notes_on_the_results": {"notes": ["The valence bands are as high at the zone-boundary point k = (0.5, 0.5, 0), to within 0.01 eV.", "Spin–orbit coupling doesn't change the gap in r²SCAN on this structure, and so is taken not to change HSE06's."]}, "run_times": {"this_property": ["HSE06 single point with band energies (46 atoms, 24 k-points, bands at 5 k-points): 19 s on 32 vCPUs (AMD EPYC).", "r²SCAN single point, 2 runs (46 atoms): 9 s (24 k-points) and 15 s (96 k-points) on 16 vCPUs (AMD EPYC).", "r²SCAN single point with band energies, 3 runs (46 atoms, 24 k-points): from 14 s (bands at 45 k-points) to 22 s (bands at 90 k-points) on 16 vCPUs (AMD EPYC), summing to 52 s.", "r²SCAN+SOC single point with band energies (46 atoms, 24 k-points, with a search for the band edges over many further k-points): 24 s on 16 vCPUs (AMD EPYC).", "Together these used 37 vCPU-minutes.", "Of these, the runs added for a study of the band edges with spin–orbit coupling (methods run: r²SCAN, r²SCAN+SOC) used 27 vCPU-minutes.", "A calculation may also rest on runs that weren't added for it."]}}